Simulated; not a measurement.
{"formula": "YIr4B4", "space_group": "P4_2/n", "property": "Seebeck coefficient against doping and temperature", "of": {"carriers": "holes"}, "method": {"name": "Boltzmann equation at a constant relaxation time, on r²SCAN's bands with spin–orbit coupling", "program": "The DFT code and BoltzTraP2 26.3.1", "known_error": "In our tests on six undoped semimetals at 300 K, it had the wrong sign in four, and missed the measured coefficients by 9 to 177 μV/K. In later tests with the DFT code on ScAs and WSi₂, whose bands overlap by over 1 eV, it had the right signs, and missed their small coefficients by up to 7 μV/K. Our only test on a doped crystal whose bands overlap by over 0.1 eV in r²SCAN was Cu₃SbSe₄, which is really a semiconductor, and there it missed measured coefficients by up to 340 μV/K."}, "notes": ["Each mass is that of one parabolic band with as many holes and the same conductivity or Seebeck coefficient. Those are of the holes alone, and count the undoped crystal's own among them. The Seebeck mass is null where no such band was found.", "The values without an axis are for grains of all orientations side by side.", "While one sign of carrier conducts, the coefficient depends on how the relaxation time changes with energy, and not on its length. The second set of values has scattering in proportion to the density of states, which in doped crystals missed measurements by more, nearly always falling short, and sometimes had the wrong sign. Among undoped semimetals it had the measured sign in CoSi, NbP, NbAs, TaAs and ScAs, but on r²SCAN's bands not in Fe₂VAl.", "Doping only moves the Fermi level in the static crystal's bands, which is crude at 10²¹ per cm³. Phonon drag and polarons are left out, and whether the crystal can be so doped or so heated isn't calculated."], "caution": "Some of these results are doubtful; see the notes after them.", "structure": {"origin_choice": 2, "cell": {"a": 7.604, "c": 3.961}, "sites": [["Y", "2a", 0.25, 0.25, 0.25], ["Ir", "8g", 0.0894, 0.6408, 0.1378], ["B", "8g", 0.0274, 0.9072, 0.1396]], "relaxed_in": "r²SCAN", "starting_structure": "a calculated one from the Materials Project"}, "values": {"net_doping_per_cm3": [1e+18, 1e+19, 1e+20, 1e+21], "seebeck_coefficient_microvolt_per_K": {"300 K": [9, 9, 8, 0], "600 K": [10, 10, 10, 7], "900 K": [13, 13, 13, 13]}, "seebeck_coefficient_with_scattering_by_density_of_states_microvolt_per_K": {"300 K": [1, 1, 2, 8], "600 K": [1, 1, 1, 1], "900 K": [-2, -2, -2, -5]}, "seebeck_coefficient_by_axis_microvolt_per_K": {"a": {"300 K": [-3, -3, -3, -9], "600 K": [-16, -16, -16, -16], "900 K": [-26, -26, -26, -25]}, "c": {"300 K": [14, 14, 13, 4], "600 K": [22, 22, 22, 16], "900 K": [32, 32, 32, 29]}}, "conductivity_over_relaxation_time_1e18_per_ohm_m_s": {"300 K": [100, 100, 100, 100], "600 K": [98, 98, 98, 100], "900 K": [97, 97, 97, 100]}, "conductivity_over_relaxation_time_by_axis_1e18_per_ohm_m_s": {"a": {"300 K": [46, 46, 46, 45], "600 K": [46, 46, 46, 44], "900 K": [47, 47, 47, 45]}, "c": {"300 K": [210, 210, 210, 220], "600 K": [200, 200, 200, 210], "900 K": [200, 200, 200, 210]}}, "undoped_seebeck_coefficient_microvolt_per_K": {"300 K": 9, "600 K": 10, "900 K": 13}, "undoped_seebeck_coefficient_with_scattering_by_density_of_states_microvolt_per_K": {"300 K": 1, "600 K": 1, "900 K": -2}, "undoped_seebeck_coefficient_by_axis_microvolt_per_K": {"a": {"300 K": -3, "600 K": -16, "900 K": -26}, "c": {"300 K": 14, "600 K": 22, "900 K": 32}}, "undoped_conductivity_over_relaxation_time_1e18_per_ohm_m_s": {"300 K": 100, "600 K": 98, "900 K": 97}, "undoped_conductivity_over_relaxation_time_by_axis_1e18_per_ohm_m_s": {"a": {"300 K": 46, "600 K": 46, "900 K": 47}, "c": {"300 K": 210, "600 K": 200, "900 K": 200}}, "undoped_carriers_of_each_sign_per_cm3": {"300 K": 3.4e+21, "600 K": 3.4e+21, "900 K": 3.4e+21}, "fermi_level_below_the_valence_band_top_eV": {"300 K": [0.59, 0.59, 0.59, 0.63], "600 K": [0.58, 0.58, 0.59, 0.63], "900 K": [0.58, 0.58, 0.58, 0.63]}, "conductivity_mass_in_electron_masses": {"300 K": [1.7, 1.7, 1.8, 2.0], "600 K": [1.8, 1.8, 1.9, 2.0], "900 K": [1.9, 1.9, 1.9, 2.1]}, "seebeck_mass_in_electron_masses": {"300 K": [1.2, 1.2, 1.2, null], "600 K": [1.1, 1.1, 1.1, 0.95], "900 K": [1.2, 1.2, 1.2, 1.2]}, "highest_power_factor_over_relaxation_time_1e10_W_per_m_K2_s": {"300 K": 0.82, "600 K": 1.0, "900 K": 1.6}, "doping_at_that_power_factor_per_cm3": {"300 K": 1e+17, "600 K": 1e+17, "900 K": 2e+20}, "seebeck_coefficient_at_that_power_factor_microvolt_per_K": {"300 K": 9, "600 K": 10, "900 K": 13}, "overlap_of_these_bands_eV": 1.24}, "ground_state": {"method": "r²SCAN", "program": "dft", "energy_above_hull_meV_per_atom": 0, "magnetic_order": "none"}, "notes_on_the_results": {"notes": ["The undoped crystal's own electrons and holes change the coefficient by 10 μV/K or more up to 10²¹ per cm³ at 300 K, up to 10²¹ at 600 K and up to 10²¹ at 900 K, and the second set's often at heavier doping and lower temperature too. Those values hang on the overlap, and on giving electrons and holes the same relaxation time. r²SCAN can close a real gap. HSE06 gives these bands no gap.", "The bands have an overlap of 1.24 eV, against an overlap of 1.41 eV without spin–orbit coupling. A narrow gap or an overlap can change much with the method, and these results with it.", "Within 0.3 eV of their top, the valence bands have maxima at X (2 valleys). Valleys with a barrier of under 15 meV between them count as one.", "BoltzTraP2 interpolated the bands from 718 k-points that symmetry leaves distinct, and misses further points in and around the overlap by about 2 meV.", "If the real crystal has a gap, even HSE06 may leave it too narrow or closed, since the structure was relaxed without one, which can move the bonds that set it.", "The undoped values hang on the overlap, and the coefficient above all on the assumption that electrons and holes have the same relaxation time. At 900 K the two sets disagree even in its sign, so the bands alone don't settle it.", "The highest power factor is sought among the dopings of 10¹⁷ to 10²¹ per cm³ that give the coefficient the carriers' own sign, and leave the Fermi level within 0.5 eV of the overlap. At 300 and 600 K it is still rising at one of those limits. At 300, 600 and 900 K its coefficient is under 100 μV/K in size, so the carriers' own conduction of heat would leave a poor thermoelectric."]}, "run_times": {"this_property": ["r²SCAN+SOC single point with band energies, 6 runs (18 atoms, 216 k-points): from 31 s (bands at 30 k-points) to 72 s (bands at 136 k-points) on 16 vCPUs (AMD EPYC), summing to 5.8 min.", "BoltzTraP2, band interpolation and Boltzmann transport (18 atoms, 17 bands, 718 irreducible k-points): 17 s on 4 vCPUs (AMD EPYC).", "BoltzTraP2, band interpolation and search for valleys (18 atoms, 17 bands, 718 irreducible k-points): 12 s on 4 vCPUs (AMD EPYC).", "Together these used 94 vCPU-minutes."]}}